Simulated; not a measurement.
{"formula": "La2Ni2Zn", "space_group": "Immm", "property": "optical response and colour of a metal", "method": {"name": "r²SCAN", "program": "dft", "known_error": "In our tests on 21 metals, its reflectance near 633 nm missed the measured one by 4 percentage points in the median, but by 19 to 28 in copper, TiN and AuAl₂, and in an earlier test by 38 in VN."}, "notes": ["The spectrum is that of independent particles, without local fields or spin–orbit coupling. The free electrons' damping isn't calculated, but taken as 0.1 eV. The transitions between bands are smeared by 0.1 eV, and their lifetimes, which would smooth peaks and dips, are left out.", "A reflectance is a flat surface's at normal incidence, and the colour is that of its mirror reflection in daylight. They and ε are means over polarisations. The film is free-standing and has that mean ε, and the sunlight is AM1.5G. The sphere is far smaller than the wavelength, and a value for a range is a mean over photon energy.", "r²SCAN misplaces the f levels of La, so the transitions from or to them are unreliable.", "The lowest plasmon is taken as the first energy at which ε₁ rises through zero with an ε₂ under 2, or under 5 if that zero is sharp. The strongest peak of energy loss can lie far higher. Over 8 eV ε₁ often grazes zero, so the plasmon can be many eV wide, and another zero could have counted. Its energy hasn't been tested against measurement."], "values": {"unscreened_plasma_energy_of_free_electrons_eV": 3.42, "least_unscreened_plasma_energy_over_polarisations_eV": 2.69, "polarisation_of_plasmon_and_onset": "along a", "lowest_plasmon_eV": 12.39, "interband_onset_eV": null, "reflectance_percent": {"450 nm": 57, "550 nm": 57, "633 nm": 56, "650 nm": 57}, "permittivity_at_633_nm": {"ε1": 0.06, "ε2": 23}, "interband_ε2": {"0.5 eV": 55, "0.75 eV": 44, "1 eV": 39, "1.25 eV": 34, "1.5 eV": 28, "2 eV": 23, "3 eV": 15, "5 eV": 4.9}, "colour_CIELAB": {"L*": 80, "a*": 0, "b*": -1, "C*": 1}, "sunlight_absorbed_by_an_opaque_piece_percent": 40, "daylight_through_a_10_nm_film_percent": 20, "width_of_hyperbolic_range_eV": 0.0, "absorption_of_a_small_sphere_in_water_um2_per_um3": {"400 to 700 nm": 14, "700 to 1350 nm": 4.6}, "mean_interband_ε2_from_800_to_2500_nm": 39}, "structure": {"cell": {"a": 4.409, "b": 5.48, "c": 8.417}, "sites": [["La", "4i", 0, 0, 0.3033], ["Ni", "4g", 0, 0.2474, 0], ["Zn", "2b", 0, 0.5, 0.5]], "relaxed_in": "r²SCAN", "starting_structure": "a calculated one from the Materials Project"}, "ground_state": {"method": "r²SCAN", "program": "dft", "energy_above_hull_meV_per_atom": 3, "magnetic_order": "none"}, "notes_on_the_results": {"notes": ["The free electrons' plasma energy is 3.42 eV (4.0 along a, 3.4 along b and 2.7 along c). The plasmon is given for light polarised along a, where the crystal conducts best. That polarisation's ε₁ first rises through zero at 1.39 eV, but with an ε₂ of 22 that is too damped to count as a plasmon. The lowest zero that is sharp, or has little loss, is the plasmon at 12.39 eV.", "For light polarised along a, the ε₂ of the transitions between bands is already over 1 at 0.3 eV, the lowest energy that is looked at, so no onset is given. A clear window, in which it stays under 1 just above the plasmon, is looked for only where the plasmon lies under 5 eV.", "At 633 nm, by axis, ε is −2.4 + 18i along a, −1.8 + 23i along b and 4.4 + 28i along c. Depending on the polarisation, it reflects 55% along a, 57% along b and 57% along c, a contrast of 2 points.", "The absorption of a small sphere of it in water has no strong, clear peak between 0.5 and 5 eV, but rises to 111 μm² per μm³ by 5 eV. The sphere's plasmon needs ε₁ near −3.5 and a small ε₂.", "From 0.37 eV to 2.31 eV, ε₁ is negative for one polarisation and positive for another. But to count as hyperbolic it has to be larger in size than ε₂ in both, and no such range is 0.05 eV wide. Within that stretch it comes nearest at 0.74 eV, where ε is −9.9 + 41i along a, 0.25 + 58i along b and 11 + 43i along c."]}, "run_times": {"this_property": ["r²SCAN single point with independent-particle optics (5 atoms, 576 k-points, 64 empty bands): 17 min on 4 vCPUs (AMD EPYC)."]}}